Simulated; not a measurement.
{"formula": "Ca3InP3", "space_group": "Pnma", "property": "point defect", "of": {"defect": "Ca on In's site"}, "method": {"name": "r²SCAN supercell at one k-point, searched from several starting structures in PBEsol, corrected for its size, and set against HSE06's band edges", "program": "VASP 6.6.1, with our DFT code for the band edges and the permittivity, and pydefect 0.10.1 for the correction", "known_error": "This sort of defect wasn't checked systematically, but donors' levels deeper than 0.1 eV were 0.4 eV from measured ones on average, and anion vacancies' 0.6 eV, and localised holes were up to 0.8 eV too deep; formation energies were 0.5 eV off for Schottky and Frenkel pairs, nearly all in halides, and a like calculation of neutral oxygen vacancies was 0.8 eV off."}, "notes": ["Charges from +1 to −1 were calculated, in a supercell of 84 atoms whose images lie 12.1 Å apart. There, at one mean-value k-point, away from Γ, VASP relaxed eight defect structures with PBEsol, and then, with r²SCAN, the best at each charge that the defect held. A relaxation stops, often at its first step in the second functional, once it is predicted to gain under 4 meV more in the first or 8 meV in the second, and that gain is counted. One that runs out of steps may have up to 50 meV left. The size correction (after Kumagai and Oba) uses a static permittivity of 16 to 22 by axis.", "Only the nearest neighbours are listed, so longer bonds may be left out.", "The remaining notes are on the crystal's structure and ground state.", "The gap in r²SCAN is typically 20 to 30% too narrow, by our tests."], "caution": "Some of these results are doubtful; see the notes after them.", "structure": {"cell": {"a": 12.064, "b": 4.145, "c": 13.512}, "sites": [["Ca", "4c", 0.0665, 0.25, 0.1016], ["Ca", "4c", 0.2698, 0.25, 0.2896], ["Ca", "4c", 0.3471, 0.25, 0.0053], ["In", "4c", 0.0508, 0.25, 0.7], ["P", "4c", 0.0511, 0.25, 0.367], ["P", "4c", 0.1028, 0.25, 0.8865], ["P", "4c", 0.2526, 0.25, 0.6287]], "relaxed_in": "r²SCAN", "starting_structure": "a calculated one from the Materials Project"}, "values": {"host_band_gap_eV": 1.68, "stable_charges": [0, -1], "further_charges_may_be_stable": true, "transition_levels": [{"charges": "0/-1", "above_valence_band_eV": 0.08, "below_conduction_band_eV": 1.59}], "formation_energy_with_fermi_level_at_valence_band_top_eV": {"0": 1.28, "-1": 1.36}, "formation_energy_with_fermi_level_in_mid_gap_eV": 0.53, "growth_for_these_energies": {"favours_the_defect": "most", "chemical_potentials_from_elements_at_0_K_eV": {"Ca": -1.5, "In": -0.14}, "in_equilibrium_with": ["solid Ca₁₁InP₉ (structure by analogy)"]}, "opposite_growth": {"chemical_potentials_from_elements_at_0_K_eV": {"Ca": -1.91, "In": -0.28}, "in_equilibrium_with": ["solid CaIn₂P₂ from the Materials Project", "solid Ca₃In₂P₄ (structure by analogy)"], "adds_to_formation_energy_eV": 0.27}, "unpaired_electrons": {"0": 1, "-1": 0}}, "ground_state": {"method": "r²SCAN", "program": "our DFT code", "energy_above_hull_meV_per_atom": 0, "magnetic_order": "none"}, "notes_on_the_results": {"notes": ["Aligned by the mean electrostatic potential, HSE06's valence-band top lies 0.25 eV below r²SCAN's, and its conduction-band bottom 0.11 eV above r²SCAN's, whose gap is 1.31 eV with the supercell's settings. Unless it is said below, a deep level stays put while those edges move, so its depth changes by that edge's shift.", "At the level (0/−1) the hole is localised on a pair of P that were 4.04 Å apart. Its energy is taken from the orbital that it empties, in the distorted cell with that orbital filled, since r²SCAN would spread it out, and moves with the valence-band top from r²SCAN to HSE06. In our tests holes that spread this far over their neighbours came out 0.2 to 0.3 eV too deep in a cell of the usual size. So this acceptor may really be shallow. It isn't known whether the defect can turn positive, since no starting structure put a second hole into the first one's distortion.", "At a charge of −1, it has 4 P at 2.72 to 2.88 Å, where In had 4 P at 2.57 to 2.62 Å, and lies 0.3 Å off the site. At a charge of 0 the defect has the localised hole. It is shared by two P, which close from 4.04 to 3.81 Å and hold 36% and 23% of its orbital.", "These further numbers aren't settled. The distortion that traps the hole costs 0.31 eV, so that its light would peak at 1.28 eV.", "With the Fermi level less than 0.31 eV below the conduction-band bottom its energy is below zero, so it would form until it had pushed the Fermi level back."]}, "run_times": {"this_property": ["Our DFT code, r²SCAN single point (28 atoms, 20 k-points): 23 s on 4 vCPUs (Intel Xeon 6975P-C).", "Our DFT code, HSE06 single point with band energies (28 atoms, 12 k-points, bands at 1 k-point): 2.0 min on 32 vCPUs (Intel Xeon).", "Our DFT code, r²SCAN single point with band energies (28 atoms, 32 k-points, bands at 4 k-points): 13 s on 16 vCPUs (Intel Xeon).", "Our DFT code, r²SCAN DFPT Γ-point phonons, permittivity and Born charges with their ground state (28 atoms, 40 k-points, 176-point k-mesh for the density and further k-points of its own for the field's response): 7.5 min on 16 vCPUs (AMD EPYC).", "pydefect, finite-size charge corrections, 13 runs: 2 to 5 s each on 4 vCPUs (AMD EPYC), summing to 34 s.", "Its runs, timed or not, include those on the perfect crystal, and any on an element, but not those behind its hull of competing phases."]}}